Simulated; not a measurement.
{"property": "adsorption energy", "adsorbate": "Cr(CO)6", "adsorbate_name": "hexacarbonylchromium", "adsorbate_formula": "C6CrO6", "surface": "bare C54-TiSi₂(001)", "series": ["Adsorption of the metal carbonyls on bare C54-TiSi₂(001), changing the metal", "Adsorption of Cr(CO)6 on bare silicides and aluminides, changing the compound"], "definition": "The energy of the slab with one adsorbate, less those of the relaxed clean slab and the free adsorbate, so that a negative one means binding. It has no zero-point, thermal or spin–orbit term.", "method": "Plane-wave PAW DFT, with a dipole correction and Gaussian smearing of 0.2 eV, extrapolated to none. r²SCAN+rVV10 relaxed the slabs at a cutoff of 570 eV with a shifted 2×2 mesh, and their energies are single points with a Γ-centred 3×3 mesh. rev-vdW-DF2, vdW-DF2 and optB88-vdW each relaxed the lowest structure and its references again, with no search of its own (so a looser form may be lower in it) and with the slab scaled to its own lattice, at 510 eV (570 for vdW-DF2 and optB88-vdW). The free adsorbate is in a box, at Γ with 0.01 eV of smearing, relaxed from a conformer that the learned potential OrbMol chose. The DFT code's cutoffs are the middle of a smooth edge, and its single points have its search for lower electronic states. The slab's runs have no spin, and that with the adsorbate was tested for a magnetic state.", "slab": "The slab was cut from the bulk crystal, with 4 atomic layers. The lowest 2 are held at the bulk's places. Its cell has 32 Ti and 64 Si, and one adsorbate on one side, which is 0.64 per nm².", "search": "The learned potential PET-MAD with D3 and another learned potential proposed poses from 240 starts and 64 further moves. DFT took a few steps in 11 trials, and went on to relax 4. The search was for the whole molecule, and didn't look for its reactions, whose products may lie much lower. DFT also started from the structure that was found for Mo(CO)6 on the same slab, with its metal replaced. Starts were put in contact, so a barrier may lie between the gas and a structure here.", "known_errors": "This sort of face wasn't checked against measurements. On others r²SCAN+rVV10 mostly bound small adsorbates too strongly, with mean errors of 23% for atoms, radicals and CO on bare metals, 31% for other molecules there and 41% on bare conducting compounds. Against the RPA on its own structures, on Cu, Ru, Mo and TiN, r²SCAN+rVV10 bound molecules more strongly by 0.42 eV on average (44%, in 38 cases), and atoms and radicals by 0.45 eV (12%, in 17). rev-vdW-DF2 did so by 21% and 13%. In 70 random cases, two searches that were at least as thorough as this one differed by over 0.05 eV in five (by up to 1.2 eV, or about 50%), and in a sixth only one of them found a minimum with the molecule whole. So a lower structure is missed in a few per cent or more. In 25 cases, 1.3 to 2 times the area moved the energy by 0.02 eV on average (1%), and 0.19 at most. On ten metallic faces two more held layers moved CO's and O's energies by 0.06 eV on average (2%), and by 0.13 at most.", "notes": ["This four-layer slab takes a slight (2×1) distortion, which is calculated and not a measured one.", "The energies here count from a higher, metastable form."], "doubts": ["Some of these results are doubtful; see the notes after them."], "adsorption_energy_eV": {"r²SCAN+rVV10": -3.18, "rev-vdW-DF2": -2.91, "vdW-DF2": null, "optB88-vdW": null}, "why_null": {"vdW-DF2": "The slab doesn't keep its form in that functional, where atoms of the clean one moved by up to 1.0 Å.", "optB88-vdW": "It didn't keep this form in that functional. It is split into C6CrO5 (bonded to the surface's Si and Ti) and O (bonded to the surface's Si and Ti). Within the adsorbate 1 C–O bond opened."}, "agreement": "The 2 functionals agree on the sign. They span 0.27 eV, or 8% of r²SCAN+rVV10's value.", "log10_of_the_desorption_rate_per_s": {"about": "Only an estimate, which takes the binding energy for the barrier. Its prefactor of 1e16 per second is assumed, and could be off by two or three powers of ten. Each 0.1 eV of error in the energy is about another, and r²SCAN+rVV10 mostly binds too strongly, so the true rate is probably higher, and may lie outside the range. A reaction may come first.", "150 °C": {"r²SCAN+rVV10": -22, "range_over_the_functionals": [-22, -19]}, "300 °C": {"r²SCAN+rVV10": -12, "range_over_the_functionals": [-12, -10]}}, "in_r²SCAN+rVV10": {"geometry": {"about": "A bond here is a distance within 0.4 Å of the sum of two covalent radii, or 0.3 Å with H.", "binding": "2 of its C are each bonded to 2 Si and 1 Ti of the surface; 1 of its O is bonded to 1 Ti of the surface; 2 of its O are each bonded to 1 Si and 1 Ti of the surface; 1 of its C is bonded to 1 Ti of the surface.", "bonds_to_the_surface": {"adsorbate C (which had bonds to 1 Cr and 1 O) to surface Ti": {"ang": [2.11, 2.11, 2.37], "bond_index_ICOBI": [0.59, 0.59, 0.23]}, "adsorbate O (which had bonds to 1 C) to surface Ti": {"ang": [2.15, 2.15, 2.17], "bond_index_ICOBI": [0.31, 0.34, 0.33]}, "adsorbate O (which had bonds to 1 C) to surface Si": {"ang": [1.76, 1.77], "bond_index_ICOBI": [0.53, 0.51]}, "adsorbate C (which had bonds to 1 Cr and 1 O) to surface Si": {"ang": [1.9, 1.9, 2.08, 2.11], "bond_index_ICOBI": [0.79, 0.79, 0.37, 0.34]}}, "height_of_its_lowest_C_over_the_outermost_Si_and_Ti_ang": 1.04, "its_most_changed_bonds_free_and_adsorbed_ang": {"C–O": [[1.142, 1.48], [1.142, 1.474], [1.142, 1.209], [1.142, 1.148]], "Cr–C": [[1.895, 2.141], [1.895, 2.116], [1.895, 1.855], [1.895, 1.86]]}, "largest_move_in_the_slab_but_for_H_ang": {"Si": 0.39}, "shortest_distance_to_its_periodic_images_ang": 6.83}, "parts_of_the_energy_eV": {"straining_the_slab": 0.8, "straining_the_adsorbate": 8.4, "joining_the_two_in_those_shapes": -12.38}, "rVV10's_term_within_the_whole_eV": -0.78, "bader_charges_e": {"net_on_the_adsorbate's_atoms": -5.01, "at_its_closest_bonds_before_and_after": {"adsorbate O (which had bonds to 1 C)": [-1.18, -1.26], "surface Ti": [1.23, 1.43], "adsorbate C (which had bonds to 1 Cr and 1 O)": [0.97, -1.07], "surface Si": [-0.58, 0.48]}}, "dipole_of_the_free_adsorbate_debye": 0.0, "work_function_clean_and_covered_eV": [3.84, 4.57], "d_band_centre_of_the_clean_site_from_the_fermi_level_eV": {"Ti": 0.96}, "other_relaxed_structures": [{"binding": "2 of its O are each bonded to 1 Ti of the surface; 1 of its C is bonded to 2 Si and 1 Ti of the surface; 1 of its C is bonded to 1 Ti of the surface; 1 of its C is bonded to 2 Si of the surface; its Cr is bonded to 1 Si of the surface.", "closest_bonds": ["adsorbate O (which had bonds to 1 C) to surface Ti, 1.88 Å", "adsorbate O (which had bonds to 1 C) to surface Ti, 1.93 Å"], "energy_from_the_same_zero_eV": -2.81}, {"binding": "2 of its O are each bonded to 1 Ti of the surface; 1 of its C is bonded to 1 Si and 1 Ti of the surface; 1 of its O is bonded to 1 Si and 1 Ti of the surface; its Cr is bonded to 1 Si of the surface; 1 of its C is bonded to 2 Si of the surface.", "closest_bonds": ["adsorbate O (which had bonds to 1 C) to surface Ti, 1.86 Å", "adsorbate C (which had bonds to 1 Cr and 1 O) to surface Ti, 2.10 Å"], "energy_from_the_same_zero_eV": -2.39}, {"binding": "It is split into C6CrO5 (bonded to the surface's Si and Ti) and O (bonded to the surface's Si and Ti). Within the adsorbate 1 C–O bond opened.", "energy_from_the_same_zero_eV": -2.25}], "structure": {"about": "In Å, from the slab's nearest atom, with z along the outward normal.", "cell_ang": [[12.547, 0.0, 0.0], [-1.763, 12.492, 0.0], [0.0, 0.0, 27.0]], "adsorbate": ["Cr 2.79 -1.86 2.35", "C 2.73 -0.36 3.44", "O 2.69 0.60 4.07", "C 1.16 -2.38 3.18", "O 0.22 -2.68 3.76", "C 3.61 -3.10 3.47", "O 4.13 -3.89 4.12", "C 1.75 -0.57 1.03", "O 1.01 0.68 1.27", "C 4.55 -1.31 2.03", "O 5.69 -0.94 2.20", "C 2.78 -3.53 1.01", "O 2.94 -4.98 1.28"], "nearest_atoms_of_the_slab": ["Si 0.00 0.00 0.00", "Si 1.69 -5.01 0.03", "Si 3.20 -0.27 -0.16", "Si 4.15 -2.89 -0.13", "Ti 1.35 -2.36 -0.01", "Ti 5.77 -0.86 0.05", "Ti 4.58 -5.54 0.01", "Ti 1.96 2.14 -0.02", "Si -0.91 2.80 -0.10", "Si 2.89 -7.89 -0.07", "Si 1.65 -3.75 -2.18", "Si 0.68 -1.15 -2.19", "Si 4.83 1.65 -0.03", "Si 4.23 -4.26 -2.16", "Si 6.57 -3.67 0.09", "Si 8.36 -1.65 -0.09", "Si 2.49 0.91 -2.17", "Ti 2.44 -6.35 -2.09", "Ti -0.20 1.43 -2.12", "Si 7.36 1.48 -0.07", "Ti 3.42 -1.67 -2.19", "Ti 0.19 -7.19 -0.07", "Si -1.69 -1.86 0.00", "Si -0.74 -4.72 0.01", "Ti -2.60 0.66 -0.09"]}}, "as_the_other_functionals_relaxed_it": {"rev-vdW-DF2": {"lattice_longer_by_percent": 0.6, "bond_from_its_C_to_Ti_ang": 2.12}}, "orbital_levels_from_the_vacuum_eV": {"about": "An empty level within 1.2 eV of the vacuum is left out.", "r²SCAN+rVV10": {"free_adsorbate": {"highest_filled": -6.6, "lowest_empty": -2.26}}}, "notes_on_the_results": {"doubts": ["In rev-vdW-DF2 an atom of the slab far from the adsorbate moved by 0.3 Å, so that value may depend on the size of the cell, and compare two forms of the slab."]}, "runs_below": "They are those on the slab with its adsorbate, and any that ran out of memory. The references' had like inputs, and are left out with their warnings. The first steps were stopped after six on purpose, which the DFT code can call a failure.", "run_times": ["relaxations with a learned potential, and not DFT (109 atoms): 43 s on one shared H100.", "search for poses with the learned potential PET-MAD-S 1.6.0 and D3 (109 atoms): 1,206 s on 16 vCPUs (Intel Xeon).", "r²SCAN+rVV10 first steps from several poses in the DFT code, 3 runs (109 atoms): 518 to 1,035 s each on 8 vCPUs (AMD EPYC).", "r²SCAN+rVV10 relaxation, 4 runs (109 atoms): 193 to 931 s each on 8 vCPUs (AMD EPYC, Intel Xeon).", "r²SCAN+rVV10 single point (109 atoms): 1,017 s on 32 vCPUs (Intel Xeon).", "r²SCAN+rVV10 single point, 3 runs (109 atoms): 260 to 496 s each on 16 vCPUs (AMD EPYC, Intel Xeon).", "rev-vdW-DF2 relaxation (109 atoms): 1,355 s on 8 vCPUs (AMD EPYC).", "rev-vdW-DF2 single point (109 atoms): 76 s on 16 vCPUs (AMD EPYC).", "vdW-DF2 relaxation (109 atoms): 567 s on 8 vCPUs (AMD EPYC).", "vdW-DF2 single point (109 atoms): 69 s on 16 vCPUs (AMD EPYC).", "optB88-vdW relaxation (109 atoms): 798 s on 8 vCPUs (AMD EPYC).", "optB88-vdW single point (109 atoms): 80 s on 16 vCPUs (AMD EPYC)."]}